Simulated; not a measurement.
{"formula": "CuIrS2", "space_group": "C2/m", "property": "orbital make-up of the electronic states", "method": {"name": "r²SCAN, with Löwdin's projections of the states", "program": "our DFT code", "known_error": "In our tests on 61 crystals, our DFT code and VASP agreed within 0.05 eV on a centre and 1 point on a share nine times in ten, but another choice of orbitals often changes a share by 10 to 60% of itself, and typically moves a centre by 0.1 eV, or by 0.3 for an early metal's d and 0.7 for a metal's p."}, "notes": ["Our DFT code projects the states on free atoms' orbitals, made orthogonal by Löwdin's method, and our own script averages over energy, so counts and shares are approximate.", "A shell's centre is the mean energy of the middle 80% of its filled states, over all its element's atoms, and its marks are the means around their 10% and 90% points. Its count includes its share of the bonds, so a formally empty shell has one too.", "Energies are from the valence-band top, and states are counted down to −12 eV, or −17 for S 3p. A shell may have gaps between its marks, so its centre is a mean and needn't be a level. Weight in a distant band can pull a mark far out, and the centre too.", "The shares of the highest filled and the lowest empty state are means over any states that are degenerate with them. Those within 0.3 eV can differ, since a flatter band nearby can outweigh that state.", "The rest of the states lies in shells that aren't named, such as most elements' outer s, or in no orbital, as between the atoms. Most metals' empty p shells aren't projected on, so their neighbours' counts and shares take in part of that weight.", "These states are calculated without spin–orbit coupling, which would split Ir 5d.", "The remaining notes are on the crystal's structure and ground state.", "r²SCAN puts Cu's and Ag's filled d levels too high, so such a compound's gap is typically 0.6 to 1.1 eV too narrow, and can close."], "values": {"filled_shells": {"Cu 3d": {"electrons_per_atom": 9.7, "centre_eV": -2.44, "lower_mark_eV": -4.1, "upper_mark_eV": -1.3}, "Ir 5d": {"electrons_per_atom": 7.6, "centre_eV": -3.22, "lower_mark_eV": -6.5, "upper_mark_eV": -1.0}, "S 3p": {"electrons_per_atom": 4.5, "centre_eV": -4.94, "lower_mark_eV": -7.2, "upper_mark_eV": -1.2}}, "shares_within_0.3_eV_of_the_valence_band_top_percent": {"Ir 5d": 36, "S 3p": 36, "Cu 3d": 23, "the rest": 5}, "shares_within_0.3_eV_of_the_conduction_band_bottom_percent": {"Ir 5d": 40, "S 3p": 28, "Cu 3d": 3, "the rest": 29}, "shares_of_the_highest_filled_state_percent": {"Ir 5d": 37, "S 3p": 36, "Cu 3d": 22, "the rest": 5}, "shares_of_the_lowest_empty_state_percent": {"Ir 5d": 43, "S 3p": 26, "Cu 3d": 1, "the rest": 30}}, "structure": {"cell": {"a": 12.203, "b": 3.566, "c": 6.3, "beta": 103.26}, "sites": [["Cu", "4i", 0.0248, 0, 0.2808], ["Ir", "4i", 0.2466, 0, 0.2446], ["S", "4i", 0.1547, 0, 0.8676], ["S", "4i", 0.3556, 0, 0.6094]], "relaxed_in": "r²SCAN", "starting_structure": "a calculated one from the Alexandria database"}, "ground_state": {"method": "r²SCAN", "program": "our DFT code", "energy_above_hull_meV_per_atom": 79, "magnetic_order": "none"}, "run_times": {"this_property": ["Our DFT code, r²SCAN single point with density of states (8 atoms, 405 k-points, 2,304-point k-mesh for the density of states): 41 s on 16 vCPUs (Intel Xeon)."]}}